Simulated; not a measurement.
{"material": "rutile TiO₂ with 1 La for Ti and 1 Ta for Ti in 8 formula units, in the lowest arrangement found, stress-free", "wanted": "its permittivity, soft modes and gap, as a capacitor's dielectric", "series": ["rutile TiO₂ with 1 M for Ti and 1 Ta for Ti in 8 formula units, in the lowest arrangement found, stress-free: M changes", "rutile TiO₂ with 1 La for Ti in 8 formula units, made neutral, in the lowest arrangement found, stress-free: what makes it neutral changes", "rutile TiO₂ with 1 La for Ti and 1 M for Ti in 8 formula units, in the lowest arrangement found, stress-free: M changes", "rutile TiO₂ with n times 1 La for Ti and 1 Ta for Ti, in the lowest arrangement found, stress-free: the share changes"], "method": "Plane-wave PAW DFT in VASP 6.6.1 (a patched build, r10 and r13), at 0 K and without spin, in a neutral periodic cell, Ti₆LaTaO₁₆. It has a cutoff of 600 eV, mostly the GW potentials, a correction for Pulay stress, and 16 k-points, moved a quarter of a step off Γ. The learned potential PET-MAD relaxed all 4 distinct arrangements of the added and missing atoms. It then searched for distortions from 37 shaken starts, and PBEsol relaxed its lowest 3 minima and went on from the lowest. As the cell repeats, its added La and Ta atoms form endless rows of sites under 4.7 Å apart. Each functional relaxed the atoms and the lattice itself, and went on downhill wherever a vibration at Γ was unstable, alone or with a strain, whose stiffness was taken from the learned potential. So only distortions with this cell's period were tried. PBEsol had put another form of the rutile cell, with 2.0% less volume, within 7 meV per formula unit of its own, so r²SCAN+rVV10 and the LDA then relaxed it too. Since the functionals then had different forms of the rutile cell, PBEsol relaxed another functional's form too. That gave no minimum of this phase over 0.5 meV per formula unit below the one that each functional already had, which may be such a form itself. Each functional's values are for the lowest minimum of this phase that it reached, to within 0.5 meV per formula unit, and any force constants that it takes from PBEsol are for PBEsol's own relaxation of that form or of its start. Force constants are by central differences: along all 69 directions in PBEsol, and along the soft and polar ones (17 in r²SCAN+rVV10 and 15 in the LDA) in the others, with PBEsol's between the rest. Optical permittivities and Born charges are by perturbation theory, which VASP doesn't have for meta-GGAs. So each permittivity that is labelled r²SCAN+rVV10 has that functional's structure and forces, but PBEsol's optical part and Born charges on that structure. For fields of 1 MV/cm, the atoms are relaxed at fixed strain under the field's forces on their zero-field Born charges, with the symmetry that the field leaves. Gaps are on a finer mesh through Γ. A hybrid's is for the r²SCAN+rVV10 structure, as PBEsol's gap there plus the hybrid's change from it on a coarse mesh. The dielectric-dependent hybrid is PBE0 with its share of exact exchange set to 1 over PBEsol's mean optical permittivity there.", "definitions": "Permittivities are relative and at fixed strain, for one domain with classical ions at 0 K, and have no part from moving walls, hopping defects or carriers. a, b and c are the conventional axes of the ideal rutile structure, as this cell deforms them. Where it shears them, values along a, b and c are along the three perpendicular directions that lie nearest to them. A mean is a third of the trace. A numerical range is for every force constant being 0.1 eV/Å² stiffer or softer, and a permittivity is given as over a value where a direction that carries a dipole is too flat to resolve. The permittivity between two fields is the change in electric displacement over the change in field, each applied to the relaxed cell. An axis's soft mode is the lowest transverse vibration that gives at least a tenth of the ions' permittivity along it, or else the one that gives most. Where several give about a tenth, a slight change in the forces can change which that is. A negative frequency is an imaginary one. A polar distortion is one that allows a polarisation which the ions on their ideal sites wouldn't, and may be only a dopant's off-centring. Shifts are from the nearest ideal sites, less the anions' mean shift. Their polarisation has no part from the electrons, and includes that of the atoms that move around a dopant or vacancy, which isn't ferroelectricity. Space groups hold within 0.012 Å, and coordinations are Hoppe's effective ones. A cell's framework is the bonds of the cations on Ti's sites, up to 1.3 times each one's mean length. The cell counts as its phase while it keeps most of the ideal framework's bonds, gains few others, and keeps roughly its shape, so it may be tilted, distorted, or rebuilt around a dopant.", "known_errors": ["Against measurements, where the first method is judged by marks that were set beforehand. In these checks alone, a cell with any polar distortion counts as having a 1/ε of 0, since none of the measured crystals is ferroelectric.", "1/ε of rutile, anatase, SnO₂ and GeO₂ at room temperature, in r²SCAN+rVV10, PBEsol and the LDA: 7 values are off by a mean 27%, 31% and 21%, or with signs −23%, −31% and −19% (mark 20%). That misses.", "1/ε of rutile, titanates and BaZrO₃ under 50 K, in r²SCAN+rVV10, PBEsol and the LDA: 6 values are off by a mean 32%, 49% and 31%, or with signs −27%, −49% and −2.7% (mark 20%). That misses.", "1/ε between undoped oxides or their axes, in r²SCAN+rVV10, PBEsol and the LDA: 20 changes are off by 23%, 24% and 26% of their mean size (mark 50%); the sign is right in 20, 20 and 20 of 20 (mark 80%). That passes. Scored again afterwards, with each polar cell's own permittivity: 20 changes are off by 24%, 26% and 26% of their mean size; the sign is right in 20, 19 and 20 of 20.", "1/ε with doping or alloying, in rutile, perovskites and MgO, where Al in rutile has only a sign, in r²SCAN+rVV10, PBEsol and the LDA: 7 changes are off by 132%, 122% and 136% of their mean size (mark 50%); the sign is right in 8, 5 and 7 of 10 (mark 80%). That misses. Scored again afterwards, with each polar cell's own permittivity: 7 changes are off by 62%, 72% and 63% of their mean size; the sign is right in 8, 6 and 7 of 10.", "SrTiO₃'s permittivity between ±1 MV/cm at room temperature, from a fit that is probably extrapolated, and which of two directions in rutile a field lowers more, in r²SCAN+rVV10, PBEsol and the LDA: 1 value is off by 39%, 54% and 17%, or with signs 39%, 54% and 17% (mark 30%); the sign is right in 1, 1 and 1 of 1 (mark 100%). That misses.", "Undoped oxides' soft modes at room temperature, in r²SCAN+rVV10, PBEsol and the LDA: 11 values are off by a mean 17%, 27% and 15%, or with signs −14%, −27% and −9% (mark 15%). That misses.", "Undoped oxides' lattice constants at room temperature, in r²SCAN+rVV10, PBEsol and the LDA: 12 values are off by a mean 0.2%, 0.3% and 1.2%, or with signs −0.2%, −0.3% and −1.2% (mark 0.5%). That passes.", "Undoped oxides' optical permittivity, which for the first method is PBEsol's on its structure, in r²SCAN+rVV10, PBEsol and the LDA: 7 values are off by a mean 15%, 16% and 15%, or with signs 15%, 16% and 15% (mark 10%). That misses.", "Undoped oxides' gaps, mostly optical ones, in HSE06, the dielectric-dependent hybrid, r²SCAN+rVV10, PBEsol and the LDA: 18 values are off by a mean 8%, 6%, 29%, 42% and 40%, or with signs −2.6%, 3.0%, −29%, −42% and −40% (mark 10%); 11 changes are off by 38%, 20%, 38%, 48% and 43% of their mean size (mark 50%); the sign is right in 10, 11, 10, 9 and 10 of 11 (mark 80%). That passes.", "Undoped rutile TiO₂ is much too soft here. Its permittivity in r²SCAN+rVV10 is about 270 along a and 440 along c, against a measured 90 and 167 at room temperature, and 115 and 251 at 4 K (Samara and Peercy). So it probably turns polar too readily with strain or dopants. In PBEsol even the stress-free crystal distorts, by its vibration at (½, ½, ¼), which the real one doesn't.", "A ferroelectric cell's permittivity is that of one frozen domain. So a dopant or strain that makes it more polar can lower it here, and yet raise it at room temperature, by bringing the Curie point nearer. No such permittivity has a check against measurements.", "A finer k-mesh moved a soft mode's force constant by up to 0.1 eV/Å² in rutile, anatase and SrTiO₃, which is about 3% of a permittivity of 100, and 30% of one of 1,000. Equivalent axes can differ by as much. Four cases were repeated whole on finer meshes, which moved their gaps by under 1%.", "In the first 63 repeats in Quantum ESPRESSO, with other potentials, PBEsol's 1/ε differed by a median 3%. Soft crystals differed more: KTaO₃'s permittivity was about 330 here and 2,500 there, and BaO's 109 and 75.", "A doped cell is one arrangement, and not an average over them. So the arrangement, and the cell's shape, can decide the sign of a change, and of a trend with the share.", "The learned potential slightly favours polar forms. Of the first 135 cells that were searched again from another seed, two ended lower, by 1 and 4 meV per formula unit. "], "doubts": ["Some of these results are doubtful; see the notes after them."], "static_permittivity_along_a_b_c": {"r²SCAN+rVV10": [34.2, 31.0, 50.2], "PBEsol": [28.1, 28.0, 43.6], "LDA": [34.4, 37.9, 52.6]}, "mean_static_permittivity": {"r²SCAN+rVV10": 38.5, "PBEsol": 33.2, "LDA": 41.6}, "principal_static_permittivities": {"r²SCAN+rVV10": [16.0, 48.3, 51.1], "PBEsol": [14.1, 41.3, 44.3], "LDA": [17.6, 49.6, 57.8]}, "optical_permittivity_along_a_b_c": {"PBEsol on the r²SCAN+rVV10 structure": [5.35, 5.39, 6.55], "PBEsol": [5.12, 5.19, 6.31], "LDA": [5.73, 5.66, 6.73]}, "along c (the most polarisable axis in PBEsol)": {"static_permittivity's_numerical_range": {"r²SCAN+rVV10": [49.1, 51.4], "PBEsol": [42.7, 44.6], "LDA": [50.2, 55.9]}, "permittivity_between_fields_of_±1_MV_per_cm": {"r²SCAN+rVV10": 50.5, "PBEsol": 43.6, "LDA": 52.4}, "polarisation_gained_in_each_field_uC_per_cm2": {"r²SCAN+rVV10": [4.19, 4.57], "PBEsol": [3.65, 3.89], "LDA": [4.65, 4.45]}, "energy_stored_in_each_field_J_per_cm3": {"r²SCAN+rVV10": [2.06, 2.33], "PBEsol": [1.8, 1.95], "LDA": [2.34, 2.21]}}, "soft_mode_along_a_b_c_per_cm": {"r²SCAN+rVV10": [48, 219, 104], "PBEsol": [251, 229, 104], "LDA": [225, 44, 44]}, "its_share_of_the_ions'_permittivity": {"r²SCAN+rVV10": [0.19, 0.15, 0.32], "PBEsol": [0.14, 0.13, 0.22], "LDA": [0.31, 0.14, 0.11]}, "the_cell's_lowest_and_highest_optical_vibration_per_cm": {"PBEsol": [61, 875]}, "gap_eV": {"r²SCAN+rVV10": 2.92, "PBEsol": 2.7, "LDA": 2.37, "HSE06": 4.13, "dielectric-dependent hybrid": 4.15}, "dielectric-dependent_hybrid's_share_of_exact_exchange": 0.174, "space_group": {"r²SCAN+rVV10": "P1, with a polar distortion", "PBEsol": "P1, with a polar distortion", "LDA": "P1, with a polar distortion"}, "a_b_c_A": {"r²SCAN+rVV10": [4.881, 4.895, 3.067], "PBEsol": [4.967, 4.983, 3.045], "LDA": [4.813, 4.774, 3.029]}, "angles_deg": {"r²SCAN+rVV10": [89.3, 90.9, 97.2], "PBEsol": [88.9, 91.4, 99.3], "LDA": [89.6, 90.3, 95.7]}, "volume_per_formula_unit_A3": {"r²SCAN+rVV10": 36.35, "PBEsol": 37.17, "LDA": 34.63}, "mean_polar_shift_of_Ti_along_a_b_c_A": {"r²SCAN+rVV10": [0.09, -0.095, 0.045], "PBEsol": [0.104, -0.104, 0.049], "LDA": [-0.043, 0.034, -0.017]}, "polarisation_of_the_ions'_shifts_by_formal_charges_uC_per_cm2": {"r²SCAN+rVV10": 19.0, "PBEsol": 22.7, "LDA": 16.9}, "what_explains_them_in_r²SCAN+rVV10": {"by_element": {"Ti": {"mean_bond_A": 1.907, "shortest_bond_A": 1.774, "coordination": 4.9, "largest_shift_A": 0.54, "mean_PBEsol_born_charge_along_a_b_c_e": [4.87, 4.94, 6.34]}, "La": {"mean_bond_A": 2.362, "shortest_bond_A": 2.288, "coordination": 6.0, "largest_shift_A": 0.27, "mean_PBEsol_born_charge_along_a_b_c_e": [4.18, 4.3, 5.48]}, "Ta": {"mean_bond_A": 1.981, "shortest_bond_A": 1.931, "coordination": 5.9, "largest_shift_A": 0.12, "mean_PBEsol_born_charge_along_a_b_c_e": [6.7, 6.63, 8.98]}, "O": {"largest_shift_A": 0.5, "mean_PBEsol_born_charge_along_a_b_c_e": [-2.51, -2.54, -3.28]}}, "framework's_bonds": {"ideal": 48, "lost": 4, "new": 1}, "valence_edge": {"over_the_mean_potential_at_the_oxygen_cores_eV": 122.47, "elements'_shares": {"O": 0.98}}, "conduction_edge": {"over_the_mean_potential_at_the_oxygen_cores_eV": 125.39, "elements'_shares": {"Ti": 0.92}}}, "changes": {"from": "rutile TiO₂, stress-free", "1000 over the mean static permittivity": {"r²SCAN+rVV10": 22.9, "PBEsol": 28.0, "LDA": 19.9, "methods_agree_on_the_sign": "yes"}, "the permittivity between fields of ±1 MV/cm along the most polarisable axis": {"r²SCAN+rVV10": -253.5, "PBEsol": -371.4, "LDA": -219.6, "methods_agree_on_the_sign": "yes"}, "the gap, in eV": {"r²SCAN+rVV10": 0.71, "PBEsol": 0.83, "LDA": 0.53, "HSE06": 0.73, "dielectric-dependent hybrid": 1.15, "methods_agree_on_the_sign": "yes"}}, "wholly_in_r²SCAN+rVV10": {"method": "The same structure and force constants, with r²SCAN+rVV10's own optical permittivity and Born charges, from finite fields on a k-mesh of their own. In tests in PBEsol, such meshes made the optical permittivity 2 to 3% too low.", "static_permittivity_along_a_b_c": [32.7, 29.3, 48.0], "optical_permittivity_along_a_b_c": [4.78, 4.8, 5.84]}, "r²SCAN+rVV10_structure": {"cell_A": [[4.567, 4.58, -0.008], [5.176, -5.191, -0.061], [-4.826, 0.27, -6.099]], "fractional_positions": {"Ti": "0.3877 0.9528 0.7763; 0.8599 0.2954 0.7286; 0.2363 0.2637 0.4796; 0.6276 0.1775 0.2598; 0.0030 0.9968 0.0112; 0.4830 0.4985 0.9601", "La": "0.1458 0.6415 0.2401", "Ta": "0.7613 0.7405 0.5153", "O": "0.3797 0.1778 0.7445; 0.3661 0.5386 0.7334; 0.0737 0.7862 0.5501; 0.4890 0.7797 0.5684; 0.1272 0.3108 0.2563; 0.1210 0.9645 0.2489; 0.1719 0.4356 0.9268; 0.8681 0.0572 0.7438; 0.8964 0.7208 0.7815; 0.5473 0.2311 0.4857; 0.9331 0.2287 0.4848; 0.6447 0.4379 0.2891; 0.3139 0.0292 0.0157; 0.7000 0.0268 0.0179; 0.5926 0.7520 0.2372; 0.7705 0.4563 0.9450"}}, "notes_on_the_results": {"doubts": ["The rutile cell ends in another form in PBEsol than in the LDA, so their values are for different structures, in which some distances differ by about 0.5 Å or more, even at one volume.", "The rutile cell is partly rebuilt, since in r²SCAN+rVV10, PBEsol and the LDA its framework has 1 bond that the ideal phase lacks.", "In r²SCAN+rVV10, PBEsol and the LDA the cell is polar, so its permittivity may be a frozen ferroelectric's, and far from that at room temperature."]}, "run_times": ["a search with the learned potential PET-MAD, 3 runs (24 atoms): 86 to 166 s each on 16 vCPUs (AMD EPYC, Intel Xeon).", "PBEsol relaxation in VASP, 13 runs (24 atoms): 144 to 1,226 s each on 16 vCPUs (AMD EPYC, Intel Xeon).", "PBEsol forces on displaced atoms in VASP, 30 runs (24 atoms): 694 to 2,067 s each on 16 vCPUs (AMD EPYC, Intel Xeon).", "r²SCAN+rVV10 relaxation in VASP, 10 runs (24 atoms): 801 to 2,225 s each on 16 vCPUs (AMD EPYC, Intel Xeon).", "PBEsol permittivity and Born charges by perturbation theory in VASP, 4 runs (24 atoms): 590 to 2,050 s each on 16 vCPUs (AMD EPYC, Intel Xeon).", "r²SCAN+rVV10 forces on displaced atoms in VASP, 18 runs (24 atoms): 531 to 1,256 s each on 16 vCPUs (AMD EPYC, Intel Xeon).", "LDA relaxation in VASP, 5 runs (24 atoms): 222 to 716 s each on 16 vCPUs (AMD EPYC, Intel Xeon).", "LDA forces on displaced atoms in VASP, 14 runs (24 atoms): 148 to 1,402 s each on 16 vCPUs (AMD EPYC, Intel Xeon).", "r²SCAN+rVV10 relaxation under constant forces in VASP, 2 runs (24 atoms): 1,738 to 1,769 s each on 16 vCPUs (AMD EPYC).", "r²SCAN+rVV10 levels on a fine mesh in VASP (24 atoms): 715 s on 16 vCPUs (AMD EPYC).", "PBEsol relaxation under constant forces in VASP, 2 runs (24 atoms): 209 to 300 s each on 16 vCPUs (AMD EPYC, Intel Xeon).", "PBEsol levels on a fine mesh in VASP, 4 runs (24 atoms): 334 to 482 s each on 16 vCPUs (AMD EPYC).", "LDA permittivity and Born charges by perturbation theory in VASP (24 atoms): 1,453 s on 16 vCPUs (AMD EPYC).", "LDA relaxation under constant forces in VASP, 2 runs (24 atoms): 384 to 418 s each on 16 vCPUs (AMD EPYC).", "LDA levels on a fine mesh in VASP (24 atoms): 283 s on 16 vCPUs (AMD EPYC).", "HSE06 single point in VASP, 3 runs (24 atoms): 1,031 to 3,537 s each on 32 vCPUs (AMD EPYC).", "dielectric-dependent hybrid single point in VASP (24 atoms): 1,101 s on 32 vCPUs (AMD EPYC).", "r²SCAN+rVV10 permittivity and Born charges in finite fields in VASP (24 atoms): 2,612 s on 32 vCPUs (AMD EPYC).", "a search with the learned potential PET-MAD (24 atoms): 127 s on 32 vCPUs (AMD EPYC)."]}